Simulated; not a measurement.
{"formula": "FeRhPd2", "space_group": "Pmmn", "property": "plasma frequency and Fermi velocity", "method": {"name": "r²SCAN", "program": "The DFT code and BoltzTraP2 26.3.1", "known_error": "In our tests on 28 metals, its plasma frequencies missed the measured ones by 13% in the median and were mostly too high, most of all in the magnets Fe and FeSn, at 1.7 and 2.6 times the measured."}, "notes": ["BoltzTraP2 interpolated the bands from 1980 irreducible k-points. The sums over the Fermi surface are at 300 K, without spin–orbit coupling. The plasma frequency is Drude's, unscreened. All electrons are taken to have one mean free path λ, which isn't calculated. Correlations that make electrons heavier are left out.", "These are the figures of the magnetic order that is given, and can change much with that order.", "The remaining notes are on the crystal's structure and ground state.", "r²SCAN puts the magnetic metals Cr, Fe and Co too low in energy beside many of their compounds, so one that has been made can seem unstable, most of all where that element is among its competing phases.", "r²SCAN can give a metal moments that are too large, or that the real one lacks, and can choose the wrong order."], "caution": "The crystal's structure or ground state is in some doubt; see the notes after the results.", "values": {"plasma_frequency_eV": 4.76, "rms_fermi_velocity_1e5_m_per_s": 4.3, "resistivity_times_mean_free_path_1e-16_ohm_m2": 13.2, "lowest_plasma_frequency_eV": 4.65, "highest_plasma_frequency_eV": 4.84, "resistivity_times_mean_free_path_along_best_axis_1e-16_ohm_m2": 12.5, "resistivity_times_mean_free_path_along_worst_axis_1e-16_ohm_m2": 13.7, "spin_polarisation_of_current_percent": 56}, "structure": {"origin_choice": 2, "cell": {"a": 4.397, "b": 5.395, "c": 4.774}, "sites": [["Fe", "2a", 0.25, 0.25, 0.1582], ["Rh", "2b", 0.25, 0.75, 0.1598], ["Pd", "4e", 0.25, 0.001, 0.6665]], "relaxed_in": "r²SCAN", "starting_structure": "a calculated one from the Alexandria database"}, "ground_state": {"method": "r²SCAN", "program": "dft", "energy_above_hull_meV_per_atom": 74, "magnetic_order": "ferromagnetic"}, "notes_on_the_results": {"notes": ["The plasma frequency is 4.84 eV along b, 4.79 along a and 4.65 along c, with a root mean square of 4.76.", "The resistivity times λ is 12.5 × 10⁻¹⁶ Ω m² along b, 13.5 along a and 13.7 along c, with a harmonic mean of 13.2.", "The mean plasma frequency is 4.20 eV for the majority spin and 2.23 eV for the minority spin, which add in squares. In these sums the two spins have 0.14 and 0.52 states per eV and atom, with root-mean-square velocities of 8.16 and 2.28 × 10⁵ m/s. With one relaxation time, the current's spin polarisation is 56%, in favour of the majority spin.", "The remaining notes are on the crystal's structure and ground state.", "The ground state leaves out spin–orbit coupling, which is strong on Rh, and can change or remove the moments, and with them the order and any gap."]}, "run_times": {"this_property": ["r²SCAN single point with band energies, 12 runs (8 atoms, 784 k-points, spin-polarised): from 18 s (bands at 300 k-points) to 72 s (bands at 320 k-points) on 16 vCPUs (Intel Xeon), summing to 6.8 min.", "BoltzTraP2, band interpolation and Boltzmann transport, 4 runs (8 atoms, 12 bands): from 22 s (128 irreducible k-points) to 50 s (1,980 irreducible k-points) on 4 vCPUs (AMD EPYC), summing to 2.0 min.", "Together these used 1.9 vCPU-hours."]}}